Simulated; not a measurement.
{"property": "hyperfine couplings of a paramagnetic defect, as ESR and ENDOR would see them", "host": "cubic BN", "formula": "BN", "defect": "Si on a site of B next to a vacancy of B", "symbol": "Si_B–v_B", "charge": 1, "spin_S": "3/2", "method": "Every coupling is calculated by DFT, and not measured, in the plane-wave PAW program VASP 6.6.1 (a patched build), with the tensors as in Szász, Hornos, Marsman and Gali (Phys. Rev. B 88, 075202). Each is under its method's name: the screened hybrid HSE06; DD-PBE0, an unscreened hybrid with a share of 1/ε∞ = 0.224 of exact exchange (with ε∞ from r²SCAN in our DFT code); the meta-GGA r²SCAN; or the GGA PBEsol. With less exact exchange a trapped carrier tends to spread further. The cell has 216 sites, on r²SCAN's lattice from our DFT code, with the Γ point alone, a cutoff of 400 eV and the PAW files B, N and Si_GW. The starting structure and the spin came from an earlier search over sites, shapes and spins, in r²SCAN and HSE06 in our DFT code. HSE06 relaxed it at that spin, aiming at forces under 0.05 eV/Å. Each method was then made self-consistent at that one structure and spin, from HSE06's orbitals. The contact term includes VASP's perturbative term for the core's polarisation at B and N, which VASP finds with a GGA's potential in every method. It leaves out the frozen core's polarisation at Si. No zero-field splitting is given, since this method can't give one for spins on heavier atoms or on separate anions. The calculation is scalar-relativistic, with no spin–orbit coupling, and so has no g shift and no orbital term. It has no vibrations either. Nuclear spins, moments and abundances are from EasySpin's table, after Stone (IAEA INDC(NDS)-0658 and 0650).", "lab_check": "For nuclei other than transition-metal guests' own, the method passed its check against 73 measured couplings of 45 centres: HSE06's median error in a coupling's size was 7%, with 65 within 30%. DD-PBE0's was 7%, r²SCAN's 10% and PBEsol's 19%. HSE06's median error in 16 measured quadrupole couplings' sizes was 8%, and 58 of 71 centres had the point group of their source's model. Signs weren't checked, and many of the measured values were read from abstracts or from others' tables. Another 8 measured centres have no finished calculation.", "known_error": "In tests in HSE06 on a few centres, the largest coupling of the atom with the most spin changed by up to 7% in a cell twice as large (5 centres, in SiC, AlN, Si₃N₄ and HfO₂), by up to 3% with a higher cutoff and finer grids (9 centres), and by under 1% when relaxed further (10). In the first two of those tests, weaker couplings changed by up to 11% and 6%. All of those were at the Γ point. For five more centres in smaller cells of InGaZnO₄, In₂O₃ and ZnO, three of them at a mean-value point, the higher cutoff and finer grids changed none by over 4%. In narrower gaps the spin reaches further, and the errors are larger: for Se⁺ in Si, in PBEsol, 512 sites on a mesh changed the nearest Si's coupling by about 20%, and a weaker one by over a factor of two. Each PAW file was tested on a few small radicals or free ions, against all-electron X2C in PySCF in the same functional, with the coupling's operator by our own code. Each isotope below has VASP's error in a for the worst test with s-like spin, and for the worst with pure p or d spin, whose a comes from polarisation alone, where there was such a test. Those errors are percentages of the all-electron HSE06 value, and a positive one lies on the side away from zero. With p or d spin, much of r²SCAN's and PBEsol's difference from HSE06 in a is this error in the core's treatment, so b and the atoms' spins compare the functionals more fairly. The field gradients weren't tested in that way. Quadrupole couplings of B, Zn, Ga, Ge and In may be somewhat off. Searching 61 defects again, with three times the random moves, found a lower state at 7 of their 183 stable charges (4%).", "definitions": "Couplings are for H = S·A·I, with the state's whole spin S, and include the sign of the isotope's magnetic moment. The isotropic part a is the contact term. The axial part b is half of the dipolar principal value of largest size, so an axial tensor has a + 2b along its axis and a − b across it. At g = 2, 28.0 MHz splits a line by 1 mT. Vzz is the electric field gradient's principal value of largest size, and η is |Vxx − Vyy|/|Vzz|. In the methods other than HSE06, b and Vzz are from the principal values whose axes lie nearest to HSE06's. An atom's spin is the net spin, in electrons, of all the space that is nearer to it than to any other atom, so a vacancy's is shared among its neighbours. The parts by angular momentum are those within its PAW sphere, which misses much of a diffuse orbital and can take in some of a neighbour's. Places are in Å from the defect's middle. They and the axes are in the Cartesian frame of the primitive cell below. A small v is a vacancy.", "notes": ["Another state, with Sz = 1/2, was relaxed too, and in HSE06 lies 0.09 eV above this one. That one has opposed spins, and so is a mixture of spin states, whose own energies usually lie further apart."], "structure_in_HSE06": {"in_words": "One Si lies on a 4-fold site of B, with 4 N at 1.65 to 1.71 Å. A 4-fold site of B is empty, 2.49 Å from the Si.", "atoms_as_element_x_y_z_spin": ["Si -0.88 0.88 0.00 0.00", "N 0.04 -0.04 -1.03 0.31", "N 0.05 1.89 0.98 0.00", "N -1.89 -0.05 0.98 0.00", "N -1.88 1.88 -0.95 0.01", "N 1.88 -1.88 -1.01 0.70", "N 1.89 0.13 1.01 0.69", "N -0.13 -1.89 1.01 0.69"]}, "spin_on_all_atoms_by_element": {"HSE06": {"B": -0.04, "N": 3.04, "Si": 0.0}, "DD-PBE0": {"B": -0.03, "N": 3.03, "Si": 0.0}, "r²SCAN": {"B": -0.07, "N": 3.06, "Si": 0.0}, "PBEsol": {"B": 0.06, "N": 2.93, "Si": 0.01}}, "isotopes": {"²⁹Si": {"I": "1/2", "γ/2π_MHz/T": -8.465, "natural_abundance_percent": 4.6832, "tests_on_radicals": {"with s-like spin": {"all_electron_a_in_HSE06_MHz": -416, "VASP's_error_percent": {"HSE06": 1, "r²SCAN": -5, "PBEsol": 2}}, "with pure p spin": {"all_electron_a_in_HSE06_MHz": -145, "VASP's_error_percent": {"HSE06": 3, "r²SCAN": -15, "PBEsol": 8}}, "VASP's_error_in_b_in_HSE06_percent": -1}}, "¹⁴N": {"I": "1", "γ/2π_MHz/T": 3.078, "Q_barn": 0.02044, "natural_abundance_percent": 99.632, "tests_on_radicals": {"with s-like spin": {"all_electron_a_in_HSE06_MHz": 127, "VASP's_error_percent": {"HSE06": 2, "r²SCAN": 13, "PBEsol": 5}}, "with pure p spin": {"all_electron_a_in_HSE06_MHz": 26.2, "VASP's_error_percent": {"HSE06": 6, "r²SCAN": 67, "PBEsol": 22}}, "VASP's_error_in_b_in_HSE06_percent": 3}}, "¹¹B": {"I": "3/2", "γ/2π_MHz/T": 13.663, "Q_barn": 0.04059, "natural_abundance_percent": 80.1, "tests_on_radicals": {"with s-like spin": {"all_electron_a_in_HSE06_MHz": 375, "VASP's_error_percent": {"HSE06": 1, "r²SCAN": 2, "PBEsol": 4}}, "with pure p spin": {"all_electron_a_in_HSE06_MHz": -22.0, "VASP's_error_percent": {"HSE06": 99, "r²SCAN": -81, "PBEsol": 5}}, "VASP's_error_in_b_in_HSE06_percent": 2}}}, "about_the_shells": "No symmetry was imposed on the runs. The approximate point group has those of the crystal's operations that keep the nearby atoms within 0.07 Å (0.2 Å in a flexible network, if its bonds match), and the main spins and their couplings within 15%, in HSE06 or on a mesh if one was run. Spins and tensors are averaged over it, since the supercell and its k-point often have less symmetry than the defect. Where they split like nuclei by more than that, the group found is too low. A shell is the nuclei of one element that lie about as far from the defect's middle and whose principal values match within about 5% of the largest, by symmetry or by chance. Its values are their mean, and its place, neighbours and axis are those of one of them. Only the defect's own atoms, those with the most spin and the most strongly coupled are given, and none that lies nearly as close to the defect's image in the next cell. The values are for one frozen structure, whose spin can be gathered on fewer atoms than ESR finds. A real centre that hops or tunnels between like distortions shows their average, and one on another of the host's sites may differ.", "approximate_point_group": "Cs", "shells": [{"nucleus": "²⁹Si", "count": 1, "role": "the defect's own", "place_Å": "-0.88 0.88 0.00", "from_the_nearest_atom_with_the_most_spin_Å": 4.03, "neighbours": "4 N at 1.65 to 1.71 Å", "spin_on_each_atom": {"HSE06": 0.002, "DD-PBE0": 0.003, "r²SCAN": 0.003, "PBEsol": 0.007}, "spin_in_its_sphere_in_HSE06": {"s": -0.001, "p": -0.002, "d": 0.005}, "isotropic_a_MHz": {"HSE06": 3.79, "DD-PBE0": 3.65, "r²SCAN": 3.89, "PBEsol": 2.88}, "axial_b_MHz": {"HSE06": -0.34, "DD-PBE0": -0.35, "r²SCAN": -0.34, "PBEsol": -0.41}, "principal_values_in_HSE06_MHz": [4.21, 4.05, 3.1], "axis_of_b_in_HSE06": "-0.50 0.50 0.70"}, {"nucleus": "¹⁴N", "count": 1, "role": "the one with the most spin in HSE06", "place_Å": "1.88 -1.88 -1.01", "neighbours": "3 B at 1.53 Å", "spin_on_each_atom": {"HSE06": 0.701, "DD-PBE0": 0.695, "r²SCAN": 0.68, "PBEsol": 0.598}, "spin_in_its_sphere_in_HSE06": {"s": 0.027, "p": 0.497}, "isotropic_a_MHz": {"HSE06": 16.4, "DD-PBE0": 15.9, "r²SCAN": 22.2, "PBEsol": 11.5}, "core's_part_of_a_in_HSE06_MHz": -12.4, "axial_b_MHz": {"HSE06": 12.3, "DD-PBE0": 12.2, "r²SCAN": 12.0, "PBEsol": 10.2}, "principal_values_in_HSE06_MHz": [41.0, 4.19, 4.09], "axis_of_b_in_HSE06": "0.59 -0.59 -0.55", "quadrupole_coupling_eQVzz/h_MHz": {"HSE06": 2.92, "DD-PBE0": 2.86, "r²SCAN": 2.65, "PBEsol": 1.92}, "η_in_HSE06": 0.03}, {"nucleus": "¹⁴N", "count": 2, "place_Å": "-0.13 -1.89 1.01", "from_the_nearest_atom_with_the_most_spin_Å": 2.85, "neighbours": "3 B at 1.52 to 1.53 Å", "spin_on_each_atom": {"HSE06": 0.695, "DD-PBE0": 0.687, "r²SCAN": 0.664, "PBEsol": 0.573}, "spin_in_its_sphere_in_HSE06": {"s": 0.025, "p": 0.491}, "isotropic_a_MHz": {"HSE06": 15.5, "DD-PBE0": 14.9, "r²SCAN": 20.9, "PBEsol": 10.4}, "core's_part_of_a_in_HSE06_MHz": -12.2, "axial_b_MHz": {"HSE06": 12.2, "DD-PBE0": 12.1, "r²SCAN": 11.8, "PBEsol": 9.86}, "principal_values_in_HSE06_MHz": [39.8, 3.28, 3.24], "axis_of_b_in_HSE06": "0.55 0.61 -0.57", "quadrupole_coupling_eQVzz/h_MHz": {"HSE06": 2.96, "DD-PBE0": 2.9, "r²SCAN": 2.62, "PBEsol": 1.8}, "η_in_HSE06": 0.05}, {"nucleus": "¹⁴N", "count": 1, "place_Å": "0.04 -0.04 -1.03", "from_the_nearest_atom_with_the_most_spin_Å": 2.6, "neighbours": "2 B at 1.52 Å and 1 Si at 1.65 Å", "spin_on_each_atom": {"HSE06": 0.307, "DD-PBE0": 0.311, "r²SCAN": 0.307, "PBEsol": 0.316}, "spin_in_its_sphere_in_HSE06": {"s": 0.023, "p": 0.222}, "isotropic_a_MHz": {"HSE06": 19.1, "DD-PBE0": 18.8, "r²SCAN": 19.8, "PBEsol": 15.3}, "core's_part_of_a_in_HSE06_MHz": -5.28, "axial_b_MHz": {"HSE06": 5.32, "DD-PBE0": 5.36, "r²SCAN": 5.3, "PBEsol": 5.14}, "principal_values_in_HSE06_MHz": [29.7, 13.9, 13.6], "axis_of_b_in_HSE06": "-0.58 0.58 -0.57", "quadrupole_coupling_eQVzz/h_MHz": {"HSE06": -0.7, "DD-PBE0": -0.71, "r²SCAN": -0.71, "PBEsol": -0.71}, "η_in_HSE06": 0.06}, {"nucleus": "¹¹B", "count": 4, "place_Å": "2.69 -0.89 1.82", "from_the_nearest_atom_with_the_most_spin_Å": 3.1, "neighbours": "4 N at 1.53 to 1.58 Å", "spin_on_each_atom": {"HSE06": -0.006, "DD-PBE0": -0.005, "r²SCAN": -0.008, "PBEsol": 0.001}, "spin_in_its_sphere_in_HSE06": {"s": -0.004, "p": -0.012}, "isotropic_a_MHz": {"HSE06": -6.76, "DD-PBE0": -6.59, "r²SCAN": -7.81, "PBEsol": -4.82}, "core's_part_of_a_in_HSE06_MHz": 0.61, "axial_b_MHz": {"HSE06": 1.07, "DD-PBE0": 1.06, "r²SCAN": 1.01, "PBEsol": 0.93}, "principal_values_in_HSE06_MHz": [-8.2, -7.46, -4.62], "axis_of_b_in_HSE06": "0.60 -0.53 0.60", "quadrupole_coupling_eQVzz/h_MHz": {"HSE06": 0.26, "DD-PBE0": 0.26, "r²SCAN": 0.29, "PBEsol": 0.29}, "η_in_HSE06": 0.53}, {"nucleus": "¹¹B", "count": 2, "place_Å": "-0.94 -0.91 1.86", "from_the_nearest_atom_with_the_most_spin_Å": 4.13, "neighbours": "4 N at 1.52 to 1.57 Å", "spin_on_each_atom": {"HSE06": -0.005, "DD-PBE0": -0.004, "r²SCAN": -0.007, "PBEsol": 0.002}, "spin_in_its_sphere_in_HSE06": {"s": -0.004, "p": -0.011}, "isotropic_a_MHz": {"HSE06": -6.73, "DD-PBE0": -6.55, "r²SCAN": -7.69, "PBEsol": -4.64}, "core's_part_of_a_in_HSE06_MHz": 0.58, "axial_b_MHz": {"HSE06": 1.11, "DD-PBE0": 1.1, "r²SCAN": 1.05, "PBEsol": 0.95}, "principal_values_in_HSE06_MHz": [-8.19, -7.48, -4.51], "axis_of_b_in_HSE06": "0.62 -0.53 -0.59", "quadrupole_coupling_eQVzz/h_MHz": {"HSE06": 0.42, "DD-PBE0": 0.42, "r²SCAN": 0.45, "PBEsol": 0.47}, "η_in_HSE06": 0.16}, {"nucleus": "¹¹B", "count": 2, "place_Å": "-0.93 -2.70 -0.01", "from_the_nearest_atom_with_the_most_spin_Å": 3.09, "neighbours": "4 N at 1.53 to 1.58 Å", "spin_on_each_atom": {"HSE06": -0.007, "DD-PBE0": -0.006, "r²SCAN": -0.009, "PBEsol": 0.001}, "spin_in_its_sphere_in_HSE06": {"s": -0.004, "p": -0.012}, "isotropic_a_MHz": {"HSE06": -6.65, "DD-PBE0": -6.48, "r²SCAN": -7.64, "PBEsol": -4.63}, "core's_part_of_a_in_HSE06_MHz": 0.64, "axial_b_MHz": {"HSE06": 1.05, "DD-PBE0": 1.04, "r²SCAN": 0.98, "PBEsol": 0.89}, "principal_values_in_HSE06_MHz": [-8.07, -7.33, -4.55], "axis_of_b_in_HSE06": "0.61 0.57 0.54", "quadrupole_coupling_eQVzz/h_MHz": {"HSE06": 0.29, "DD-PBE0": 0.29, "r²SCAN": 0.31, "PBEsol": 0.32}, "η_in_HSE06": 0.45}, {"nucleus": "¹¹B", "count": 1, "place_Å": "2.69 -2.69 0.01", "from_the_nearest_atom_with_the_most_spin_Å": 1.53, "neighbours": "4 N at 1.53 to 1.58 Å", "spin_on_each_atom": {"HSE06": -0.003, "DD-PBE0": -0.003, "r²SCAN": -0.006, "PBEsol": 0.003}, "spin_in_its_sphere_in_HSE06": {"s": -0.004, "p": -0.01}, "isotropic_a_MHz": {"HSE06": -6.47, "DD-PBE0": -6.31, "r²SCAN": -7.61, "PBEsol": -4.7}, "core's_part_of_a_in_HSE06_MHz": 0.51, "axial_b_MHz": {"HSE06": 1.13, "DD-PBE0": 1.13, "r²SCAN": 1.08, "PBEsol": 1.0}, "principal_values_in_HSE06_MHz": [-7.99, -7.21, -4.21], "axis_of_b_in_HSE06": "-0.59 0.59 -0.56", "quadrupole_coupling_eQVzz/h_MHz": {"HSE06": 0.26, "DD-PBE0": 0.26, "r²SCAN": 0.29, "PBEsol": 0.3}, "η_in_HSE06": 0.47}], "agreement_between_methods": {"about": "Each is against HSE06. The overlap is 1 − Σ|s − s′|/Σ(|s| + |s′|) over all atoms, and is 1 where their spins are the same. The counts and the mean are over the shells above that have a principal value of 5 MHz or more in HSE06, and the mean is of the changes' sizes, in the principal value whose axis lies nearest to that of HSE06's largest. DD-PBE0 has nearly HSE06's share of exact exchange in this host, so their agreement is little test.", "DD-PBE0": {"overlap_of_the_atoms'_spins": 0.99, "shells_with_the_same_sign_of_a": "7 of 7", "same_strongest_shell": true, "mean_change_in_the_largest_principal_value_percent": 2}, "r²SCAN": {"overlap_of_the_atoms'_spins": 0.96, "shells_with_the_same_sign_of_a": "7 of 7", "same_strongest_shell": true, "mean_change_in_the_largest_principal_value_percent": 10}, "PBEsol": {"overlap_of_the_atoms'_spins": 0.89, "shells_with_the_same_sign_of_a": "7 of 7", "same_strongest_shell": true, "mean_change_in_the_largest_principal_value_percent": 23}}, "host_crystal": {"space_group": "F-43m", "primitive_cell_Å": ["1.8049 -1.8049 0.0000", "-1.8049 0.0000 -1.8049", "1.8049 1.8049 0.0000"], "supercell_matrix": [[-3, 0, 3], [-3, 0, -3], [-3, -6, -3]], "nearest_image_Å": 10.8}, "run_times": ["a rough start in PBEsol or PBEsol+U, an HSE06 relaxation, and the couplings in HSE06 and then in the three other methods, in VASP (215 atoms): 2,321 s on 16 vCPUs (AMD EPYC).", "a rough start in PBEsol or PBEsol+U and an HSE06 relaxation of the other state, in VASP (215 atoms): 882 s on 16 vCPUs (Intel Xeon)."]}